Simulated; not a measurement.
{"formula": "Zr3O", "space_group": "R-3c", "property": "core-level shift in X-ray photoemission", "of": {"line": "Zr 3d", "reference": "zirconium, in space group 194"}, "method": {"name": "r²SCAN without spin–orbit coupling, with a core electron lifted to the Fermi level on one atom in a supercell of 32 atoms, and the valence electrons relaxed (ΔSCF). Our own script subtracts the reference crystal's result", "program": "VASP 6.6.1", "known_error": "In our tests on 43 lines of metals it missed the measured shifts by 0.3 eV on average, and Pd's and Pt's in intermetallics were about 0.6 too high."}, "notes": ["A positive shift is a higher binding energy than the reference's. The initial-state part is from the level's depth in the ground state, and the screening part is positive where the hole is screened less well than in the reference. Satellites, vibrations and surfaces are left out.", "The level's depth is from the crystal's own cell, and the screening part from two runs of the supercell with the same settings, with the hole and without. There the hole's atom is a species of its own, and the others may have softer PAW files.", "The reference was calculated at its measured structure."], "values": {"binding_energy_from_the_fermi_level_eV": 179.06, "binding_energy_shift_eV": 0.26, "initial_state_part_eV": 0.16, "screening_part_eV": 0.09, "counted_from": "the Fermi level", "reference_counted_from": "the Fermi level"}, "structure": {"cell": {"a": 5.656, "c": 15.583}, "sites": [["Zr", "18e", 0.3418, 0, 0.25], ["O", "6b", 0, 0, 0]], "relaxed_in": "r²SCAN", "starting_structure": "a measured one from the Crystallography Open Database"}, "ground_state": {"method": "r²SCAN", "program": "our DFT code", "energy_above_hull_meV_per_atom": 0, "magnetic_order": "none"}, "run_times": {"this_property": ["VASP, r²SCAN ground state with its core levels, 2 runs: 45 s (2 atoms, 5,733 k-points) and 90 s (8 atoms, 9×9×9 k-mesh) on 16 vCPUs (AMD EPYC).", "VASP, r²SCAN ΔSCF core-level binding energy from a ground state and a core-hole run, 2 runs: 7.3 min (32 atoms, 50 k-points) and 9.2 min (36 atoms, 48 k-points) on 16 vCPUs.", "Together these used 5.0 vCPU-hours.", "Its runs, timed or not, include those on its reference."]}}